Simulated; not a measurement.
{"formula": "SrCa8Bi6", "space_group": "R-3", "property": "refractive index and optical absorption", "method": {"name": "r²SCAN+rVV10 by independent particles, moved to HSE06's gap, without excitons, local fields, phonons or spin–orbit coupling", "program": "dft", "known_error": "In our tests on 54 crystals with direct gaps over 1.2 eV, it missed the refractive index measured below the gap by 3% on average, while Abbe numbers were about a quarter too high, and absorption near the edge was often only half the measured."}, "notes": ["If p, d or f levels of Bi form a band edge, spin–orbit coupling mixes them, which can shrink the spread between polarisations.", "The onsets share the error of HSE06's gap. In our tests on 56 compounds of Tl, Pb or Bi, HSE06 without spin–orbit coupling missed the measured gap by 0.5 eV on average, and was usually too wide.", "The remaining notes are on the crystal's structure and ground state.", "Without spin–orbit coupling, the gap in r²SCAN+rVV10 of a compound of Pb, Bi or Po can be far wider than the real one, as it is in PbTe and Bi₂Te₃.", "With spin–orbit coupling a gap in r²SCAN+rVV10 is usually too narrow, so it needn't be nearer the real one than the gap without."], "caution": "Some of these results are doubtful; see the notes after them.", "structure": {"cell": {"a": 8.983, "c": 23.158}, "sites": [["Sr", "3a", 0, 0, 0], ["Ca", "6c", 0, 0, 0.3331], ["Ca", "18f", 0.0012, 0.3319, 0.1153], ["Bi", "18f", 0.0009, 0.3382, 0.9248]], "relaxed_in": "r²SCAN+rVV10", "starting_structure": "a calculated one from the Open Quantum Materials Database"}, "values": {"refractive_index_at_long_wavelengths": 3.05, "electronic_permittivity": 9.33, "refractive_index_at_589_nm": 4.46, "refractive_index_at_589_nm_by_polarisation": {"across c": 4.33, "along c": 4.7}, "birefringence_at_long_wavelengths": 0.13, "birefringence_at_589_nm": 0.363, "abbe_number": null, "onset_of_direct_absorption_at_1_per_μm_eV": 1.57, "onset_above_band_gap_eV": 0.35, "onset_of_direct_absorption_at_10_per_μm_eV": 2.08, "direct_absorption_at_589_nm_per_μm": 12, "efficiency_of_an_ideal_solar_cell_0.5_μm_thick_by_direct_absorption_percent": 24.6}, "ground_state": {"method": "r²SCAN+rVV10", "program": "dft", "energy_above_hull_meV_per_atom": 22, "magnetic_order": "none"}, "notes_on_the_results": {"notes": ["Every transition is moved down by 0.06 eV, which makes the least direct gap 1.21 eV, as in HSE06. That is also its band gap.", "The transition across r²SCAN+rVV10's least direct gap, at Γ, is allowed: its Kane energy 2|p|²/m is 3.31 eV, as a mean over polarisations (0.00 across c and 9.9 along c).", "Direct absorption that is under 1 per μm, but can still matter in a thick piece, begins at the least direct gap of 1.21 eV.", "Some polarisation reaches 1 per μm at 1.26 eV, and at 1.91 eV all of them do, a spread of 0.65 eV. By axis, it is first reached at 1.91 eV across c and 1.26 eV along c.", "Up to 8 eV, the mean ε₂, smoothed, has a peak of 18 at 2.6 eV.", "Light of 589 nm lies above the direct gap, so the index there is the real part of a complex one, which we haven't tested and which can change fast with the wavelength. The mean index rises by 0.6127 from 656 to 486 nm, for an Abbe number of 5.7, which doesn't count, since the crystal absorbs at or near those wavelengths.", "Sunlight (AM1.5G) offers 39.4 mA/cm² above the band gap of 1.21 eV, of which a film 500 nm thick on a mirror, with no reflection at its front, absorbs 29.4. With only the radiative loss of a perfect absorber with that gap, a film's efficiency would be 24.6%.", "Spin–orbit coupling, which is left out, narrows the least direct gap by 0.30 eV, and may move the onsets by as much."]}, "run_times": {"this_property": ["HSE06 single point with band energies (15 atoms, 3×3×3 k-mesh, bands at 3 k-points): 38 s on 16 vCPUs (AMD EPYC).", "r²SCAN+rVV10 single point with independent-particle optics, 2 runs (15 atoms, 50 k-points): 58 s (1 k-point for the optics, 71 empty bands) and 15 min (137 empty bands) on 4 vCPUs (AMD EPYC).", "Together these used 73 vCPU-minutes."]}}